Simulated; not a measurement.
{"formula": "V9Fe3Ga4", "space_group": "Pm", "property": "magnetic ground state among collinear orders", "method": {"name": "r²SCAN", "program": "dft", "known_error": "On metals of V to Ni other than oxides and halides in our tests, it told rightly whether a magnet has a net moment or is an antiferromagnet in 82 of 96, made strong magnets' net moments 14% too large on average, and gave moments to 13 of 22 that have no magnetic order. Its competing phases and elements may have used any of our builds. Put on one zero, their energies agreed within 0.13 meV per atom in nine of ten, but about one magnetic run in fifty ended in another state."}, "notes": ["The moments are spins alone, and a site's is that within a sphere whose radius is about 0.4 of its atom's shortest bond.", "A label such as V2 counts that element's sites, in the structure's order.", "The polarisation is averaged over about 0.1 eV.", "Moments that are too large can reverse the polarisation's sign, as they do in iron.", "r²SCAN puts the magnetic metals Cr, Fe and Co too low in energy beside many of their compounds, so one that has been made can seem unstable, most of all where that element is among its competing phases.", "In our tests r²SCAN made most magnetic metals' net moments too large, a few by over half. A weak moment can be several times too large, and even a large one may not be real."], "caution": "Some of these results are doubtful; see the notes after them.", "values": {"magnetic_order": "ferrimagnetic", "kind_of_order_is_decided_in_this_method": false, "net_moment_μB_per_formula_unit": 1.21, "magnetisation_T": 0.068, "site_moments_μB": {"V2": -0.94, "V3": -0.34, "V4": -0.94, "V5": -0.94, "V6": -0.04, "V7": -0.1, "Fe1": 2.13, "Fe2": 1.94, "Fe3": 2.14}, "spin_polarisation_at_fermi_level_percent": 31, "list_of_orders": [{"order": "the ground state's order (spins opposed in all of the Fe1–V2 pairs at 2.34 Å, all of the Fe3–V4 pairs at 2.35 Å, all of the Fe2–V4 pairs at 2.35 Å, all of the Fe3–V5 pairs at 2.37 Å, none of the V2–V4 pairs at 2.84 Å and all of the Fe3–V2 pairs at 2.86 Å)", "energy_meV_per_magnetic_atom": 0}, {"order": "spins opposed in all of the Fe1–V2 pairs at 2.34 Å, all of the Fe3–V4 pairs at 2.35 Å, all of the Fe2–V4 pairs at 2.35 Å, none of the V2–V4 pairs at 2.84 Å and all of the Fe3–V2 pairs at 2.86 Å (0.9 μB on only 2/3 of the V)", "energy_meV_per_magnetic_atom": 4.1}, {"order": "spins opposed in all of the Fe1–V2 pairs at 2.34 Å and all of the Fe3–V2 pairs at 2.86 Å (1.1 μB on only 1/3 of the V)", "energy_meV_per_magnetic_atom": 6.4}]}, "structure": {"cell": {"a": 4.711, "b": 4.67, "c": 9.435, "beta": 90.25}, "sites": [["V", "1a", 0, 0, 0], ["V", "1a", 0.0105, 0, 0.4989], ["V", "1a", 0.5078, 0, 1.0017], ["V", "1b", 0.2522, 0.5, 0.3767], ["V", "1b", 0.2526, 0.5, 0.8764], ["V", "2c", 0.7526, 0.2486, 0.75], ["V", "2c", 0.7596, 0.2465, 0.2526], ["Fe", "1a", 0.5063, 0, 0.5002], ["Fe", "1b", 0.2546, 0.5, 0.1274], ["Fe", "1b", 0.2534, 0.5, 0.6254], ["Ga", "1a", 0.2556, 0, 0.7496], ["Ga", "1a", 0.2578, 0, 0.2504], ["Ga", "1b", 0.7516, 0.5, 0.5016], ["Ga", "1b", 0.7547, 0.5, 0.0018]], "relaxed_in": "r²SCAN", "starting_structure": "a calculated one from the Materials Project"}, "ground_state": {"method": "r²SCAN", "program": "dft", "energy_above_hull_meV_per_atom": 44}, "notes_on_the_results": {"notes": ["By their coarse meshes of k-points, the list's energies can be several meV off.", "The magnetic order is undecided, since the lowest states are too close to rank with confidence. One of them has a net moment of 0.8 μB per formula unit, and the values are for another. Spins are opposed in all of the Fe1–V2 pairs at 2.34 Å and in all of the Fe3–V4 pairs at 2.35 Å.", "This is the lowest state found from 28 collinear starts. The list's distances and energies, per magnetic atom, are from rougher runs with fewer k-points, on the structure relaxed from parallel spins. Some spins of a parallel start turned over by themselves, so there is no relaxed parallel state to compare with. The list leaves out further states, from +10.6 up. The atoms that count as magnetic here are 1/3 of the V and all of the Fe."]}}